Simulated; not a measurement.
{"formula": "SrTiO3", "space_group": "I4/mcm", "property": "effective masses", "method": {"name": "r²SCAN without spin–orbit coupling or phonons, as the bare bands' conductivity masses, averaged over each edge's carriers at 300 K", "program": "The DFT code and BoltzTraP2 26.3.1", "known_error": "In our tests against HSE06 with spin–orbit coupling, r²SCAN's mean masses were 8% off for the electrons of 12 semiconductors and 13% off for the holes of nine, which were mostly too light."}, "notes": ["A carrier's mass is the harmonic mean over directions.", "The distance to the next band is the least at one k-point, among the states within 0.1 eV of the edge.", "The remaining notes are on the crystal's structure and ground state.", "The gap in r²SCAN is typically 20 to 30% too narrow, by our tests."], "values": {"electron_mass_mₑ": 0.71, "electron_masses_by_direction_mₑ": {"in the ab plane": 0.75, "along c": 0.63}, "electron_density_of_states_mass_mₑ": 2.3, "effective_density_of_conduction_states_at_300_K_per_cm3": 8.8e+19, "conduction_bottom_at": "Γ", "distance_to_the_next_conduction_band_eV": 0.0, "hole_mass_mₑ": 1.8, "hole_masses_by_direction_mₑ": {"in the ab plane": 2.4, "along c": 1.2}, "hole_density_of_states_mass_mₑ": 5.4, "effective_density_of_valence_states_at_300_K_per_cm3": 3.1e+20, "valence_top_at": "Γ", "distance_to_the_next_valence_band_eV": 0.0}, "measured": ["Measured: electron mass 1.5 m_e (single crystal, quantum oscillations)."], "structure": {"cell": {"a": 5.518, "c": 7.827}, "sites": [["Sr", "4b", 0, 0.5, 0.25], ["Ti", "4c", 0, 0, 0], ["O", "4a", 0, 0, 0.25], ["O", "8h", 0.2333, 0.7333, 0]], "relaxed_in": "r²SCAN", "starting_structure": "a calculated one from the Materials Project"}, "ground_state": {"method": "r²SCAN", "program": "dft", "energy_above_hull_meV_per_atom": 0, "magnetic_order": "none"}, "notes_on_the_results": {"notes": ["Two bands meet at the conduction bottom.", "Two bands meet at the valence top."]}, "run_times": {"this_property": ["r²SCAN single point with band energies, 2 runs (10 atoms, 75 k-points): 4 s (bands at 50 k-points) and 4 s (bands at 1 k-point) on 4 vCPUs (AMD EPYC).", "r²SCAN single point with band energies, 5 runs (10 atoms, 75 k-points): from 5 s (bands at 248 k-points) to 12 s (bands at 320 k-points) on 16 vCPUs, summing to 38 s.", "BoltzTraP2, band interpolation and Boltzmann transport (10 atoms, 9 bands, 773 irreducible k-points): 27 s on 4 vCPUs (Intel Xeon).", "Together these used 12 vCPU-minutes."]}}